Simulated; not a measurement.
{"formula": "La2NiMnO6", "space_group": "Fm-3m", "property": "orbital make-up of the electronic states", "method": {"name": "r²SCAN+U (U = 2.4 eV on Ni and 1.7 eV on Mn), with Löwdin's projections of the states", "program": "our DFT code", "known_error": "In our tests on eleven compounds of Cr to Ni, VASP's U, which acts on other orbitals than our DFT code's, gave the d states 1 to 9 points more of the valence edge, in one made the lowest empty state another band's, and moved the d states' centre up by up to 0.4 eV and the anion's p down by up to 0.6 in the five where those were compared, while another choice of orbitals often changes a share by 10 to 60% of itself."}, "notes": ["Our DFT code projects the states on free atoms' orbitals, made orthogonal by Löwdin's method, and our own script averages over energy, so counts and shares are approximate.", "A shell's centre is the mean energy of the middle 80% of its filled states, over all its element's atoms, and its marks are the means around their 10% and 90% points. Its count includes its share of the bonds, so a formally empty shell has one too.", "What a shell has below the lowest energy that is counted, as in the 2s bands of N, O and F, is left out, so its count can be short.", "Energies are from the valence-band top, and states are counted down to −12 eV. A shell may have gaps between its marks, so its centre is a mean and needn't be a level. Weight in a distant band can pull a mark far out, and the centre too.", "The U lowers the filled states of the shell that it acts on and raises the empty ones, so these figures depend on its size.", "The shares of the highest filled and the lowest empty state are means over any states that are degenerate with them. Those within 0.3 eV can differ, since a flatter band nearby can outweigh that state.", "The rest of the states lies in shells that aren't named, such as most elements' outer s, or in no orbital, as between the atoms. Most metals' empty p shells aren't projected on, so their neighbours' counts and shares take in part of that weight.", "The d shell of La is wide enough to take in part of the neighbours' states, so its weight in the filled states can be too high.", "The f shell of La is empty in the free atom, so its count is mixed in from other states, and its weight in the filled states depends much on the projection.", "The remaining notes are on the crystal's structure and ground state.", "In our tests on oxides, the gap in r²SCAN with a U missed measured ones by 0.5 eV on average, and was about as often too wide as too narrow.", "r²SCAN+U can choose the wrong magnetic order, or give one to a crystal that really has none."], "caution": "The crystal's structure or ground state is in some doubt; see the notes after the results.", "values": {"filled_shells": {"La 5d": {"electrons_per_atom": 1.1, "centre_eV": -3.4, "lower_mark_eV": -5.6, "upper_mark_eV": -1.4}, "La 4f": {"electrons_per_atom": 0.2, "centre_eV": -2.39, "lower_mark_eV": -4.9, "upper_mark_eV": -1.1}, "Ni 3d": {"electrons_per_atom": 8.1, "centre_eV": -3.02, "lower_mark_eV": -5.7, "upper_mark_eV": -1.0}, "Mn 3d": {"electrons_per_atom": 4.8, "centre_eV": -4.32, "lower_mark_eV": -6.1, "upper_mark_eV": -1.4}, "O 2p": {"electrons_per_atom": 4.9, "centre_eV": -3.08, "lower_mark_eV": -5.7, "upper_mark_eV": -1.1}}, "shares_within_0.3_eV_of_the_valence_band_top_percent": {"O 2p": 70, "Ni 3d": 25, "Mn 3d": 2, "the rest": 3}, "shares_within_0.3_eV_of_the_conduction_band_bottom_percent": {"Mn 3d": 54, "O 2p": 27, "La 4f": 2, "Ni 3d": 1, "La 5d": 1, "the rest": 16}, "shares_of_the_highest_filled_state_percent": {"O 2p": 71, "Ni 3d": 26, "the rest": 2}, "shares_of_the_lowest_empty_state_percent": {"Mn 3d": 55, "O 2p": 22, "La 4f": 2, "Ni 3d": 2, "the rest": 18}, "other_spins_edge_below_the_valence_band_top_eV": 0.75, "other_spins_edge_above_the_conduction_band_bottom_eV": 1.18, "top_and_bottom_have_opposite_spins": false}, "structure": {"cell": {"a": 7.716}, "sites": [["La", "8c", 0.25, 0.25, 0.25], ["Ni", "4a", 0, 0, 0], ["Mn", "4b", 0.5, 0.5, 0.5], ["O", "24e", 0.2564, 0, 0]], "relaxed_in": "r²SCAN+U (U = 2.4 eV on Ni and 1.7 eV on Mn)", "starting_structure": "a calculated one from the Open Quantum Materials Database"}, "ground_state": {"method": "r²SCAN+U", "program": "our DFT code", "energy_above_hull_meV_per_atom": 34, "magnetic_order": "ferromagnetic"}, "notes_on_the_results": {"notes": ["The remaining notes are on the crystal's structure and ground state.", "The crystal lies 34 meV per atom above another structure of this formula, one from the Materials Project in space group P2_1/c."]}, "run_times": {"this_property": ["Our DFT code, r²SCAN+U single point with density of states (10 atoms, 6×6×6 k-mesh, 13×13×13 k-mesh for the density of states, spin-polarised): 9 s on 16 vCPUs (AMD EPYC)."]}}